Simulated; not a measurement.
{"formula": "Ba(BF4)F", "space_group": "Amm2", "property": "elastic stiffness", "method": {"name": "r²SCAN, from the stresses under small strains with the atoms relaxed, at 0 K", "program": "dft", "known_error": "In our tests of r²SCAN on semiconductors and insulators without moments, the bulk modulus was typically 6% from the measured one (167 crystals), and the shear modulus 4%, mostly too high (57)."}, "notes": ["The remaining notes are on the crystal's structure and ground state.", "The gap of a halide in r²SCAN is typically 25 to 35% too narrow, by our tests."], "caution": "Some of these results are doubtful; see the notes after them.", "values": {"bulk_modulus_GPa": null, "shear_modulus_GPa": null, "young_modulus_GPa": null, "poisson_ratio": null, "elastically_stable": null, "elastic_constants_GPa": null, "density_g_per_cm3": 4.2}, "structure": {"cell": {"a": 5.236, "b": 4.814, "c": 7.627}, "sites": [["Ba", "2a", 0, 0, 0], ["B", "2b", 0.5, 0, 0.4177], ["F", "2a", 0, 0, 0.6592], ["F", "4c", 0.2771, 0, 0.3148], ["F", "4e", 0.5, 0.2386, 0.5203]], "relaxed_in": "r²SCAN", "starting_structure": "a calculated one from the Alexandria database"}, "ground_state": {"method": "r²SCAN", "program": "dft", "energy_above_hull_meV_per_atom": 18, "magnetic_order": "none"}, "notes_on_the_results": {"notes": ["A strain of about 1% moves atoms by up to 0.35 Å, and that cell ends about 3 meV per atom below the relaxed crystal. So the crystal is unstable, or only a small barrier keeps it from a lower structure, and there are no reliable elastic constants. Atoms of the site F3, counting that element's sites in the structure's order, move furthest, one of them roughly along [01−1], under the strain ε₁ = +1%, ε₄ = +1.5% (x along a and y in the plane of a and b).", "A linear fit to the stresses all the same gives, in GPa, C₁₁ = 78.7, C₁₂ = 30.2, C₁₃ = 21.1, C₂₂ = 108, C₂₃ = 30.9, C₃₃ = 85.7, C₄₄ = −27.7, C₅₅ = 19.6, C₆₆ = 23.1 (atoms relaxed under strains of about 1%, x along a and y in the plane of a and b). By those the crystal would be mechanically unstable, but such a fit can't show that it is. These numbers may be far off, and don't count as results.", "That fit includes the lower structure's stress, so its numbers aren't this crystal's.", "The remaining notes are on the crystal's structure and ground state.", "The crystal lies 18 meV per atom above another structure of this formula, one from our own calculations in space group Pmn2_1."]}, "run_times": {"this_property": ["r²SCAN relaxation in a fixed cell for the elastic constants, 6 runs (7 atoms, 192 k-points): from 12 s (4 steps) to 24 s (7 steps) on 4 vCPUs (AMD EPYC), summing to 1.7 min."]}}